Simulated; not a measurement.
{"material": "amorphous Ta₁O₁.₅₂N₀.₆₅ on GaN", "family": "amorphous insulators on GaN and silicon carbide", "design": {"channel": "GaN", "host": "Ta", "guest": null, "share": 0.2, "nitrogen": 0.3}, "what": "one periodic stack of amorphous Ta₁O₁.₅₂N₀.₆₅ and GaN(0001), with two interfaces", "formula": "Ga120Ta34H18N144O58", "method": "Quenched from the melt with the learned potential PET-MAD, and partly relaxed in r²SCAN with the channel's inner planes held. The barriers use this stack's line-up, HSE06 edges for the channel, and dielectric-dependent PBE0 edges for the vibrating glass. The channel is two mirrored halves, whose backs are capped with hydrogen and face each other across a gap.", "check_against_measurements": {"summary": "Barriers for holes were compared with 18 photoemission values from three groups, mostly of simple oxides on GaN. A change of insulator within one group's values was 0.63 eV off, against 1.03 eV for predicting no change, but among the metal oxides alone it was hardly better than predicting no change. Barriers for electrons failed the same check (1.6 eV off, no better than no change), and oxynitrides, the interface's own dipole and the other properties are unchecked.", "properties": {"barrier for holes": {"bar": "missed, with an error in a change of 0.63 eV, where 0.5 was allowed and predicting no change gives 1.03", "least_change_taken_as_resolved": "0.65 eV"}}, "failed": {"barrier for electrons": "an error in a change of 1.63 eV, against a bar of 0.50 and 1.60 for predicting no change"}}, "known_limit": "Against 12 measured cases on GaN and SiC, ten of this method's conduction edges were within about 0.8 eV, as often high as low. MgO's was about 3 eV too low, and that of an oxide of Al and Ti 1.5 eV too high. So a change in the barrier for electrons between insulators was no better than predicting none.", "caveats": ["By our own rule, a cell is partly crystallised if its cations' strongest Bragg peak is over half a perfect crystal's. Glassy ones have 0.15 to 0.4 of it, and some lie between.", "The hybrid's gaps of these glasses can miss those of real films by about 2 eV either way. Silica's is 9.9 eV against a measured 8.9 (Afanas'ev and Stesmans, 2000), and MgO's barriers on GaN are 2.3 eV for holes and 0.1 for electrons, against a measured 1.2 and 2.8 (Supardan and colleagues, 2019)."], "against_photoemission": "This very pair wasn't compared. In the check's Ta₂O₅ on GaN, the insulator's conduction edge over the channel's valence edge is 0.78 eV above one group's measured value, and the barrier for holes is 0.44 eV above one group's measured value. Nitrogen moves the valence edge, and this design may miss by another amount.", "quench_ps": 13.8, "partly_crystallised": false, "strongest_bragg_peak_of_the_cations": 0.259, "barriers_ev": {"electrons": 0.447, "holes": 0.21}, "r2scan_gap_at_one_k_point_ev": 1.849, "largest_force_left_ev_angstrom": 0.104, "structure_from_learned_potential": {"lattice_angstrom": [[9.567, 5.524, 0.0], [-9.567, 5.524, 0.0], [0.0, 0.0, 46.499]], "sites_fractional": [["Ga", 0.9968, 0.4991, 0.603], ["Ga", 0.1645, 0.8322, 0.6035], ["Ga", 0.9992, 0.0007, 0.6022], ["Ga", 0.1665, 0.3335, 0.6017], ["Ga", 0.3391, 0.6708, 0.6019], ["Ga", 0.3313, 0.1651, 0.6055], ["Ga", 0.4993, 0.4953, 0.6038], ["Ga", 0.6715, 0.838, 0.6054], ["Ga", 0.5, 0.9995, 0.6022], ["Ga", 0.666, 0.3329, 0.6027], ["Ga", 0.8333, 0.6665, 0.603], ["Ga", 0.8367, 0.1654, 0.6032], ["N", 0.1675, 0.6665, 0.5905], ["N", 0.3324, 0.9999, 0.5901], ["N", 0.1686, 0.1679, 0.5895], ["N", 0.3352, 0.5, 0.5894], ["N", 0.5051, 0.8361, 0.5886], ["N", 0.4965, 0.3296, 0.5895], ["N", 0.6642, 0.6663, 0.5913], ["N", 0.8336, 0.0001, 0.5887], ["N", 0.6692, 0.1666, 0.5903], ["N", 0.8319, 0.4998, 0.5884], ["N", 0.9986, 0.8321, 0.589], ["N", 0.0002, 0.3338, 0.5889], ["Ga", 0.1666, 0.6666, 0.5479], ["Ga", 0.3331, 0.0004, 0.5479], ["Ga", 0.1674, 0.1668, 0.5476], ["Ga", 0.334, 0.4999, 0.5474], ["Ga", 0.5015, 0.8339, 0.5473], ["Ga", 0.499, 0.3326, 0.5477], ["Ga", 0.6661, 0.667, 0.5483], ["Ga", 0.8329, 0.9998, 0.5473], ["Ga", 0.6675, 0.1668, 0.5478], ["Ga", 0.8332, 0.5, 0.5472], ["Ga", 0.9996, 0.8329, 0.5474], ["Ga", 0.9998, 0.3333, 0.5473], ["N", 0.0, 0.5, 0.5338], ["N", 0.1667, 0.8333, 0.5338], ["N", 0.0, 0.0, 0.5338], ["N", 0.1667, 0.3333, 0.5338], ["N", 0.3333, 0.6667, 0.5338], ["N", 0.3333, 0.1667, 0.5338], ["N", 0.5, 0.5, 0.5338], ["N", 0.6667, 0.8333, 0.5338], ["N", 0.5, 0.0, 0.5338], ["N", 0.6667, 0.3333, 0.5338], ["N", 0.8333, 0.6667, 0.5338], ["N", 0.8333, 0.1667, 0.5338], ["Ga", 0.0, 0.5, 0.4917], ["Ga", 0.1667, 0.8333, 0.4917], ["Ga", 0.0, 0.0, 0.4917], ["Ga", 0.1667, 0.3333, 0.4917], ["Ga", 0.3333, 0.6667, 0.4917], ["Ga", 0.3333, 0.1667, 0.4917], ["Ga", 0.5, 0.5, 0.4917], ["Ga", 0.6667, 0.8333, 0.4917], ["Ga", 0.5, 0.0, 0.4917], ["Ga", 0.6667, 0.3333, 0.4917], ["Ga", 0.8333, 0.6667, 0.4917], ["Ga", 0.8333, 0.1667, 0.4917], ["N", 0.1667, 0.6667, 0.4779], ["N", 0.3333, 1.0, 0.4779], ["N", 0.1667, 0.1667, 0.4779], ["N", 0.3333, 0.5, 0.4779], ["N", 0.5, 0.8333, 0.4779], ["N", 0.5, 0.3333, 0.4779], ["N", 0.6667, 0.6667, 0.4779], ["N", 0.8333, 1.0, 0.4779], ["N", 0.6667, 0.1667, 0.4779], ["N", 0.8333, 0.5, 0.4779], ["N", 0.0, 0.8333, 0.4779], ["N", 1.0, 0.3333, 0.4779], ["Ga", 0.1667, 0.6667, 0.4358], ["Ga", 0.3333, 1.0, 0.4358], ["Ga", 0.1667, 0.1667, 0.4358], ["Ga", 0.3333, 0.5, 0.4358], ["Ga", 0.5, 0.8333, 0.4358], ["Ga", 0.5, 0.3333, 0.4358], ["Ga", 0.6667, 0.6667, 0.4358], ["Ga", 0.8333, 1.0, 0.4358], ["Ga", 0.6667, 0.1667, 0.4358], ["Ga", 0.8333, 0.5, 0.4358], ["Ga", 0.0, 0.8333, 0.4358], ["Ga", 1.0, 0.3333, 0.4358], ["N", 0.0, 0.5, 0.4221], ["N", 0.1667, 0.8333, 0.4221], ["N", 0.0, 0.0, 0.4221], ["N", 0.1667, 0.3333, 0.4221], ["N", 0.3333, 0.6667, 0.4221], ["N", 0.3333, 0.1667, 0.4221], ["N", 0.5, 0.5, 0.4221], ["N", 0.6667, 0.8333, 0.4221], ["N", 0.5, 0.0, 0.4221], ["N", 0.6667, 0.3333, 0.4221], ["N", 0.8333, 0.6667, 0.4221], ["N", 0.8333, 0.1667, 0.4221], ["Ga", 0.0, 0.5, 0.38], ["Ga", 0.1667, 0.8333, 0.38], ["Ga", 0.0, 0.0, 0.38], ["Ga", 0.1667, 0.3333, 0.38], ["Ga", 0.3333, 0.6667, 0.38], ["Ga", 0.3333, 0.1667, 0.38], ["Ga", 0.5, 0.5, 0.38], ["Ga", 0.6667, 0.8333, 0.38], ["Ga", 0.5, 0.0, 0.38], ["Ga", 0.6667, 0.3333, 0.38], ["Ga", 0.8333, 0.6667, 0.38], ["Ga", 0.8333, 0.1667, 0.38], ["N", 0.1667, 0.6667, 0.3662], ["N", 0.3333, 1.0, 0.3662], ["N", 0.1667, 0.1667, 0.3662], ["N", 0.3333, 0.5, 0.3662], ["N", 0.5, 0.8333, 0.3662], ["N", 0.5, 0.3333, 0.3662], ["N", 0.6667, 0.6667, 0.3662], ["N", 0.8333, 1.0, 0.3662], ["N", 0.6667, 0.1667, 0.3662], ["N", 0.8333, 0.5, 0.3662], ["N", 0.0, 0.8333, 0.3662], ["N", 1.0, 0.3333, 0.3662], ["H", 0.3333, 1.0, 0.3443], ["H", 0.1667, 0.1667, 0.3443], ["H", 0.3333, 0.5, 0.3443], ["H", 0.5, 0.8333, 0.3443], ["H", 0.6667, 0.6667, 0.3443], ["H", 0.6667, 0.1667, 0.3443], ["H", 0.8333, 0.5, 0.3443], ["H", 0.0, 0.8333, 0.3443], ["H", 1.0, 0.3333, 0.3443], ["Ga", 0.0099, 0.5049, 0.9982], ["Ga", 0.1732, 0.8351, 0.9981], ["Ga", 0.0083, 0.0005, 0.0001], ["Ga", 0.174, 0.3355, 0.0005], ["Ga", 0.3405, 0.6675, 0.9983], ["Ga", 0.3375, 0.1674, 0.0016], ["Ga", 0.5071, 0.5032, 0.9997], ["Ga", 0.6713, 0.8292, 0.9993], ["Ga", 0.5026, 0.9976, 0.0005], ["Ga", 0.672, 0.3376, 0.0014], ["Ga", 0.8394, 0.6671, 0.9991], ["Ga", 0.8368, 0.1676, 0.0067], ["N", 0.1742, 0.6691, 0.0131], ["N", 0.3388, 0.0008, 0.0145], ["N", 0.169, 0.169, 0.0144], ["N", 0.3388, 0.5019, 0.0139], ["N", 0.5063, 0.832, 0.0136], ["N", 0.5041, 0.3352, 0.0138], ["N", 0.6741, 0.6663, 0.0146], ["N", 0.8384, 0.0003, 0.013], ["N", 0.6689, 0.1668, 0.0137], ["N", 0.8424, 0.5017, 0.0142], ["N", 0.0067, 0.8338, 0.0138], ["N", 0.0043, 0.3352, 0.0134], ["Ga", 0.168, 0.6676, 0.055], ["Ga", 0.3332, 0.9992, 0.0559], ["Ga", 0.1667, 0.167, 0.0561], ["Ga", 0.3348, 0.5013, 0.0556], ["Ga", 0.5004, 0.8322, 0.0555], ["Ga", 0.5002, 0.3342, 0.0559], ["Ga", 0.6678, 0.6662, 0.0558], ["Ga", 0.8338, 0.9979, 0.0562], ["Ga", 0.6651, 0.1665, 0.0566], ["Ga", 0.8354, 0.5014, 0.0557], ["Ga", 0.0011, 0.8325, 0.0554], ["Ga", 0.0023, 0.336, 0.0563], ["N", 0.0, 0.5, 0.0696], ["N", 0.1667, 0.8333, 0.0696], ["N", 0.0, 0.0, 0.0696], ["N", 0.1667, 0.3333, 0.0696], ["N", 0.3333, 0.6667, 0.0696], ["N", 0.3333, 0.1667, 0.0696], ["N", 0.5, 0.5, 0.0696], ["N", 0.6667, 0.8333, 0.0696], ["N", 0.5, 0.0, 0.0696], ["N", 0.6667, 0.3333, 0.0696], ["N", 0.8333, 0.6667, 0.0696], ["N", 0.8333, 0.1667, 0.0696], ["Ga", 0.0, 0.5, 0.1117], ["Ga", 0.1667, 0.8333, 0.1117], ["Ga", 0.0, 0.0, 0.1117], ["Ga", 0.1667, 0.3333, 0.1117], ["Ga", 0.3333, 0.6667, 0.1117], ["Ga", 0.3333, 0.1667, 0.1117], ["Ga", 0.5, 0.5, 0.1117], ["Ga", 0.6667, 0.8333, 0.1117], ["Ga", 0.5, 0.0, 0.1117], ["Ga", 0.6667, 0.3333, 0.1117], ["Ga", 0.8333, 0.6667, 0.1117], ["Ga", 0.8333, 0.1667, 0.1117], ["N", 0.1667, 0.6667, 0.1255], ["N", 0.3333, 1.0, 0.1255], ["N", 0.1667, 0.1667, 0.1255], ["N", 0.3333, 0.5, 0.1255], ["N", 0.5, 0.8333, 0.1255], ["N", 0.5, 0.3333, 0.1255], ["N", 0.6667, 0.6667, 0.1255], ["N", 0.8333, 1.0, 0.1255], ["N", 0.6667, 0.1667, 0.1255], ["N", 0.8333, 0.5, 0.1255], ["N", 0.0, 0.8333, 0.1255], ["N", 1.0, 0.3333, 0.1255], ["Ga", 0.1667, 0.6667, 0.1676], ["Ga", 0.3333, 1.0, 0.1676], ["Ga", 0.1667, 0.1667, 0.1676], ["Ga", 0.3333, 0.5, 0.1676], ["Ga", 0.5, 0.8333, 0.1676], ["Ga", 0.5, 0.3333, 0.1676], ["Ga", 0.6667, 0.6667, 0.1676], ["Ga", 0.8333, 1.0, 0.1676], ["Ga", 0.6667, 0.1667, 0.1676], ["Ga", 0.8333, 0.5, 0.1676], ["Ga", 0.0, 0.8333, 0.1676], ["Ga", 1.0, 0.3333, 0.1676], ["N", 0.0, 0.5, 0.1813], ["N", 0.1667, 0.8333, 0.1813], ["N", 0.0, 0.0, 0.1813], ["N", 0.1667, 0.3333, 0.1813], ["N", 0.3333, 0.6667, 0.1813], ["N", 0.3333, 0.1667, 0.1813], ["N", 0.5, 0.5, 0.1813], ["N", 0.6667, 0.8333, 0.1813], ["N", 0.5, 0.0, 0.1813], ["N", 0.6667, 0.3333, 0.1813], ["N", 0.8333, 0.6667, 0.1813], ["N", 0.8333, 0.1667, 0.1813], ["Ga", 0.0, 0.5, 0.2234], ["Ga", 0.1667, 0.8333, 0.2234], ["Ga", 0.0, 0.0, 0.2234], ["Ga", 0.1667, 0.3333, 0.2234], ["Ga", 0.3333, 0.6667, 0.2234], ["Ga", 0.3333, 0.1667, 0.2234], ["Ga", 0.5, 0.5, 0.2234], ["Ga", 0.6667, 0.8333, 0.2234], ["Ga", 0.5, 0.0, 0.2234], ["Ga", 0.6667, 0.3333, 0.2234], ["Ga", 0.8333, 0.6667, 0.2234], ["Ga", 0.8333, 0.1667, 0.2234], ["N", 0.1667, 0.6667, 0.2372], ["N", 0.3333, 1.0, 0.2372], ["N", 0.1667, 0.1667, 0.2372], ["N", 0.3333, 0.5, 0.2372], ["N", 0.5, 0.8333, 0.2372], ["N", 0.5, 0.3333, 0.2372], ["N", 0.6667, 0.6667, 0.2372], ["N", 0.8333, 1.0, 0.2372], ["N", 0.6667, 0.1667, 0.2372], ["N", 0.8333, 0.5, 0.2372], ["N", 0.0, 0.8333, 0.2372], ["N", 1.0, 0.3333, 0.2372], ["H", 0.3333, 1.0, 0.2591], ["H", 0.1667, 0.1667, 0.2591], ["H", 0.3333, 0.5, 0.2591], ["H", 0.5, 0.8333, 0.2591], ["H", 0.6667, 0.6667, 0.2591], ["H", 0.6667, 0.1667, 0.2591], ["H", 0.8333, 0.5, 0.2591], ["H", 0.0, 0.8333, 0.2591], ["H", 1.0, 0.3333, 0.2591], ["O", 0.7115, 0.8795, 0.7546], ["N", 0.8393, 0.2161, 0.7427], ["O", 0.6531, 0.3086, 0.7432], ["Ta", 0.004, 0.8986, 0.8444], ["N", 0.0006, 0.7252, 0.8538], ["O", 0.8398, 0.3268, 0.9186], ["O", 0.9495, 0.6146, 0.6958], ["O", 0.694, 0.5014, 0.8433], ["Ta", 0.5249, 0.6565, 0.9329], ["O", 0.7534, 0.8308, 0.6988], ["Ta", 0.8527, 0.5401, 0.8664], ["N", 0.2358, 0.1629, 0.9055], ["Ta", 0.3609, 0.8552, 0.938], ["N", 0.0253, 0.511, 0.9563], ["Ta", 0.153, 0.9868, 0.6639], ["O", 0.2749, 0.6559, 0.8415], ["Ta", 0.6425, 0.9829, 0.7718], ["O", 0.8569, 0.9069, 0.8607], ["N", 0.3581, 0.5024, 0.9111], ["Ta", 0.9994, 0.6566, 0.733], ["N", 0.3884, 0.6828, 0.6418], ["N", 0.003, 0.4954, 0.8704], ["O", 0.814, 0.5469, 0.9048], ["O", 0.3982, 0.8226, 0.7002], ["N", 0.961, 0.4679, 0.6431], ["O", 0.5077, 0.9771, 0.9615], ["Ta", 0.2965, 0.6167, 0.7213], ["O", 0.6616, 0.45, 0.6919], ["N", 0.8534, 0.6627, 0.9586], ["N", 0.5394, 0.0237, 0.7436], ["O", 0.6649, 0.3025, 0.8021], ["O", 0.0564, 0.109, 0.7498], ["Ta", 0.4558, 0.7195, 0.8267], ["Ta", 0.5341, 0.3917, 0.7356], ["Ta", 0.3489, 0.5236, 0.6627], ["O", 0.9606, 0.4055, 0.8005], ["O", 0.4064, 0.3295, 0.704], ["O", 0.1753, 0.3682, 0.9615], ["Ta", 0.8888, 0.2859, 0.8844], ["N", 0.3222, 0.1546, 0.6477], ["O", 0.6805, 0.0236, 0.6904], ["O", 0.181, 0.5003, 0.6857], ["O", 0.2761, 0.362, 0.8487], ["O", 0.7533, 0.3211, 0.8609], ["Ta", 0.3412, 0.9246, 0.7271], ["Ta", 0.6187, 0.7231, 0.726], ["O", 0.8486, 0.9823, 0.9179], ["Ta", 0.7075, 0.9035, 0.8903], ["O", 0.1665, 0.4325, 0.738], ["Ta", 0.5321, 0.8603, 0.6639], ["O", 0.4636, 0.4547, 0.6451], ["N", 0.9862, 0.1878, 0.694], ["Ta", 0.8093, 0.4939, 0.6643], ["Ta", 0.3414, 0.3738, 0.8072], ["O", 0.4389, 0.6842, 0.7483], ["N", 0.0128, 0.9292, 0.8032], ["Ta", 0.0208, 0.2427, 0.732], ["O", 0.8815, 0.1719, 0.6431], ["Ta", 0.1858, 0.5023, 0.9366], ["Ta", 0.4929, 0.2933, 0.6682], ["O", 0.0234, 0.8683, 0.9139], ["Ta", 0.878, 0.9922, 0.6722], ["O", 0.1482, 0.8418, 0.6432], ["Ta", 0.7924, 0.321, 0.7749], ["Ta", 0.5784, 0.296, 0.8413], ["N", 0.6512, 0.5853, 0.7394], ["N", 0.6895, 0.7163, 0.909], ["O", 0.4941, 0.9746, 0.642], ["O", 0.4592, 0.2914, 0.8733], ["O", 0.5325, 0.8351, 0.9132], ["O", 0.9757, 0.233, 0.8499], ["N", 0.2152, 0.8618, 0.9581], ["O", 0.0179, 0.9834, 0.9606], ["O", 0.1698, 0.3652, 0.6421], ["Ta", 0.1874, 0.0198, 0.9369], ["O", 0.1426, 0.2817, 0.7955], ["O", 0.4235, 0.2701, 0.8172], ["O", 0.2541, 0.9815, 0.7595], ["O", 0.4085, 0.3576, 0.766], ["O", 0.5326, 0.1695, 0.6927], ["O", 0.086, 0.337, 0.9018], ["O", 0.1778, 0.0508, 0.8537], ["O", 0.3057, 0.1531, 0.9633], ["O", 0.69, 0.8087, 0.9609], ["O", 0.491, 0.1044, 0.8525], ["O", 0.5103, 0.8665, 0.7992], ["O", 0.3513, 0.0063, 0.9138], ["O", 0.2699, 0.8848, 0.8663], ["Ta", 0.9996, 0.3427, 0.6638], ["Ta", 0.8479, 0.493, 0.9425], ["N", 0.6488, 0.3404, 0.6427], ["O", 0.6968, 0.3574, 0.9625], ["O", 0.9065, 0.5058, 0.757], ["O", 0.2203, 0.6822, 0.9074], ["N", 0.0056, 0.0035, 0.6422], ["Ta", 0.2551, 0.3342, 0.8893], ["Ta", 0.8541, 0.8169, 0.9346], ["Ta", 0.6872, 0.1726, 0.711], ["O", 0.8341, 0.3268, 0.6888], ["O", 0.5813, 0.7907, 0.8556], ["O", 0.5141, 0.5297, 0.9609], ["N", 0.4544, 0.5684, 0.809], ["N", 0.6958, 0.8761, 0.646], ["N", 0.197, 0.7222, 0.7354], ["Ta", 0.3373, 0.0832, 0.8769], ["O", 0.8268, 0.6412, 0.6424], ["N", 0.7865, 0.1345, 0.795], ["O", 0.2606, 0.9787, 0.6996], ["O", 0.7481, 0.0894, 0.8812], ["Ta", 0.9712, 0.2501, 0.8115], ["Ta", 0.0785, 0.9653, 0.7661], ["Ta", 0.166, 0.6898, 0.8689], ["N", 0.4578, 0.6268, 0.6959], ["N", 0.3445, 0.6707, 0.9561], ["O", 0.0144, 0.9578, 0.6931], ["O", 0.966, 0.7984, 0.746]]}, "structure_after_r2scan": {"lattice_angstrom": [[9.567, 5.524, 0.0], [-9.567, 5.524, 0.0], [0.0, 0.0, 46.499]], "sites_fractional": [["Ga", 0.9932, 0.4987, 0.6039], ["Ga", 0.1618, 0.8325, 0.6037], ["Ga", 0.9955, 0.9997, 0.6022], ["Ga", 0.164, 0.3341, 0.6022], ["Ga", 0.3359, 0.6695, 0.6023], ["Ga", 0.3277, 0.1639, 0.6049], ["Ga", 0.4958, 0.4958, 0.6031], ["Ga", 0.6677, 0.8388, 0.6059], ["Ga", 0.4952, 0.9967, 0.6032], ["Ga", 0.6619, 0.3322, 0.6032], ["Ga", 0.8303, 0.6659, 0.6031], ["Ga", 0.8338, 0.1647, 0.6032], ["N", 0.1642, 0.6659, 0.5909], ["N", 0.3296, 0.9992, 0.59], ["N", 0.1651, 0.1679, 0.5896], ["N", 0.3317, 0.4993, 0.5891], ["N", 0.5019, 0.8352, 0.5888], ["N", 0.4935, 0.3294, 0.5893], ["N", 0.662, 0.6671, 0.5913], ["N", 0.8306, 0.9998, 0.5887], ["N", 0.6654, 0.165, 0.5909], ["N", 0.8287, 0.4988, 0.5888], ["N", 0.996, 0.8317, 0.5891], ["N", 0.9974, 0.3338, 0.5893], ["Ga", 0.1661, 0.6666, 0.5481], ["Ga", 0.3329, 0.0002, 0.5479], ["Ga", 0.1671, 0.167, 0.5477], ["Ga", 0.3333, 0.4999, 0.5473], ["Ga", 0.5012, 0.8339, 0.5475], ["Ga", 0.4988, 0.3325, 0.5476], ["Ga", 0.666, 0.6674, 0.5484], ["Ga", 0.8325, 0.9996, 0.5474], ["Ga", 0.6667, 0.1664, 0.5481], ["Ga", 0.8329, 0.4999, 0.5474], ["Ga", 0.9994, 0.8329, 0.5475], ["Ga", 0.9996, 0.3335, 0.5475], ["N", 0.0, 0.5, 0.5338], ["N", 0.1667, 0.8333, 0.5338], ["N", 0.0, 0.0, 0.5338], ["N", 0.1667, 0.3333, 0.5338], ["N", 0.3333, 0.6667, 0.5338], ["N", 0.3333, 0.1667, 0.5338], ["N", 0.5, 0.5, 0.5338], ["N", 0.6667, 0.8333, 0.5338], ["N", 0.5, 0.0, 0.5338], ["N", 0.6667, 0.3333, 0.5338], ["N", 0.8333, 0.6667, 0.5338], ["N", 0.8333, 0.1667, 0.5338], ["Ga", 0.0, 0.5, 0.4917], ["Ga", 0.1667, 0.8333, 0.4917], ["Ga", 0.0, 0.0, 0.4917], ["Ga", 0.1667, 0.3333, 0.4917], ["Ga", 0.3333, 0.6667, 0.4917], ["Ga", 0.3333, 0.1667, 0.4917], ["Ga", 0.5, 0.5, 0.4917], ["Ga", 0.6667, 0.8333, 0.4917], ["Ga", 0.5, 0.0, 0.4917], ["Ga", 0.6667, 0.3333, 0.4917], ["Ga", 0.8333, 0.6667, 0.4917], ["Ga", 0.8333, 0.1667, 0.4917], ["N", 0.1667, 0.6667, 0.4779], ["N", 0.3333, 1.0, 0.4779], ["N", 0.1667, 0.1667, 0.4779], ["N", 0.3333, 0.5, 0.4779], ["N", 0.5, 0.8333, 0.4779], ["N", 0.5, 0.3333, 0.4779], ["N", 0.6667, 0.6667, 0.4779], ["N", 0.8333, 1.0, 0.4779], ["N", 0.6667, 0.1667, 0.4779], ["N", 0.8333, 0.5, 0.4779], ["N", 0.0, 0.8333, 0.4779], ["N", 1.0, 0.3333, 0.4779], ["Ga", 0.1667, 0.6667, 0.4358], ["Ga", 0.3333, 1.0, 0.4358], ["Ga", 0.1667, 0.1667, 0.4358], ["Ga", 0.3333, 0.5, 0.4358], ["Ga", 0.5, 0.8333, 0.4358], ["Ga", 0.5, 0.3333, 0.4358], ["Ga", 0.6667, 0.6667, 0.4358], ["Ga", 0.8333, 1.0, 0.4358], ["Ga", 0.6667, 0.1667, 0.4358], ["Ga", 0.8333, 0.5, 0.4358], ["Ga", 0.0, 0.8333, 0.4358], ["Ga", 1.0, 0.3333, 0.4358], ["N", 0.0, 0.5, 0.4221], ["N", 0.1667, 0.8333, 0.4221], ["N", 0.0, 0.0, 0.4221], ["N", 0.1667, 0.3333, 0.4221], ["N", 0.3333, 0.6667, 0.4221], ["N", 0.3333, 0.1667, 0.4221], ["N", 0.5, 0.5, 0.4221], ["N", 0.6667, 0.8333, 0.4221], ["N", 0.5, 0.0, 0.4221], ["N", 0.6667, 0.3333, 0.4221], ["N", 0.8333, 0.6667, 0.4221], ["N", 0.8333, 0.1667, 0.4221], ["Ga", 0.0, 0.5, 0.38], ["Ga", 0.1667, 0.8333, 0.38], ["Ga", 0.0, 0.0, 0.38], ["Ga", 0.1667, 0.3333, 0.38], ["Ga", 0.3333, 0.6667, 0.38], ["Ga", 0.3333, 0.1667, 0.38], ["Ga", 0.5, 0.5, 0.38], ["Ga", 0.6667, 0.8333, 0.38], ["Ga", 0.5, 0.0, 0.38], ["Ga", 0.6667, 0.3333, 0.38], ["Ga", 0.8333, 0.6667, 0.38], ["Ga", 0.8333, 0.1667, 0.38], ["N", 0.1667, 0.6667, 0.3662], ["N", 0.3333, 1.0, 0.3662], ["N", 0.1667, 0.1667, 0.3662], ["N", 0.3333, 0.5, 0.3662], ["N", 0.5, 0.8333, 0.3662], ["N", 0.5, 0.3333, 0.3662], ["N", 0.6667, 0.6667, 0.3662], ["N", 0.8333, 1.0, 0.3662], ["N", 0.6667, 0.1667, 0.3662], ["N", 0.8333, 0.5, 0.3662], ["N", 0.0, 0.8333, 0.3662], ["N", 1.0, 0.3333, 0.3662], ["H", 0.3333, 1.0, 0.3443], ["H", 0.1667, 0.1667, 0.3443], ["H", 0.3333, 0.5, 0.3443], ["H", 0.5, 0.8333, 0.3443], ["H", 0.6667, 0.6667, 0.3443], ["H", 0.6667, 0.1667, 0.3443], ["H", 0.8333, 0.5, 0.3443], ["H", 0.0, 0.8333, 0.3443], ["H", 1.0, 0.3333, 0.3443], ["Ga", 0.0065, 0.5051, 0.9981], ["Ga", 0.1706, 0.8355, 0.9981], ["Ga", 0.0049, 0.0004, 0.0005], ["Ga", 0.1711, 0.3362, 0.0], ["Ga", 0.3362, 0.6664, 0.997], ["Ga", 0.3342, 0.1672, 0.0013], ["Ga", 0.5042, 0.5039, 0.9994], ["Ga", 0.6684, 0.8289, 0.9994], ["Ga", 0.4995, 0.9969, 0.0002], ["Ga", 0.6693, 0.3371, 0.0015], ["Ga", 0.8371, 0.668, 0.9992], ["Ga", 0.8351, 0.1677, 0.0064], ["N", 0.172, 0.6691, 0.0129], ["N", 0.3368, 0.0014, 0.0144], ["N", 0.1665, 0.1697, 0.0143], ["N", 0.336, 0.5023, 0.0135], ["N", 0.5028, 0.831, 0.0132], ["N", 0.5013, 0.3355, 0.0135], ["N", 0.6711, 0.6662, 0.0145], ["N", 0.8354, 0.9999, 0.0132], ["N", 0.6665, 0.1661, 0.0135], ["N", 0.8398, 0.5017, 0.0142], ["N", 0.0047, 0.8344, 0.0139], ["N", 0.0023, 0.3358, 0.0134], ["Ga", 0.168, 0.6677, 0.0548], ["Ga", 0.3329, 0.9993, 0.0557], ["Ga", 0.1665, 0.1673, 0.0559], ["Ga", 0.3343, 0.5015, 0.0553], ["Ga", 0.4996, 0.8318, 0.0551], ["Ga", 0.4997, 0.3343, 0.0557], ["Ga", 0.6675, 0.6661, 0.0557], ["Ga", 0.8333, 0.9978, 0.0562], ["Ga", 0.6647, 0.1663, 0.0564], ["Ga", 0.8353, 0.5015, 0.0556], ["Ga", 0.0009, 0.8325, 0.0554], ["Ga", 0.0022, 0.3361, 0.0562], ["N", 0.0, 0.5, 0.0696], ["N", 0.1667, 0.8333, 0.0696], ["N", 0.0, 0.0, 0.0696], ["N", 0.1667, 0.3333, 0.0696], ["N", 0.3333, 0.6667, 0.0696], ["N", 0.3333, 0.1667, 0.0696], ["N", 0.5, 0.5, 0.0696], ["N", 0.6667, 0.8333, 0.0696], ["N", 0.5, 0.0, 0.0696], ["N", 0.6667, 0.3333, 0.0696], ["N", 0.8333, 0.6667, 0.0696], ["N", 0.8333, 0.1667, 0.0696], ["Ga", 0.0, 0.5, 0.1117], ["Ga", 0.1667, 0.8333, 0.1117], ["Ga", 0.0, 0.0, 0.1117], ["Ga", 0.1667, 0.3333, 0.1117], ["Ga", 0.3333, 0.6667, 0.1117], ["Ga", 0.3333, 0.1667, 0.1117], ["Ga", 0.5, 0.5, 0.1117], ["Ga", 0.6667, 0.8333, 0.1117], ["Ga", 0.5, 0.0, 0.1117], ["Ga", 0.6667, 0.3333, 0.1117], ["Ga", 0.8333, 0.6667, 0.1117], ["Ga", 0.8333, 0.1667, 0.1117], ["N", 0.1667, 0.6667, 0.1255], ["N", 0.3333, 1.0, 0.1255], ["N", 0.1667, 0.1667, 0.1255], ["N", 0.3333, 0.5, 0.1255], ["N", 0.5, 0.8333, 0.1255], ["N", 0.5, 0.3333, 0.1255], ["N", 0.6667, 0.6667, 0.1255], ["N", 0.8333, 1.0, 0.1255], ["N", 0.6667, 0.1667, 0.1255], ["N", 0.8333, 0.5, 0.1255], ["N", 0.0, 0.8333, 0.1255], ["N", 1.0, 0.3333, 0.1255], ["Ga", 0.1667, 0.6667, 0.1676], ["Ga", 0.3333, 1.0, 0.1676], ["Ga", 0.1667, 0.1667, 0.1676], ["Ga", 0.3333, 0.5, 0.1676], ["Ga", 0.5, 0.8333, 0.1676], ["Ga", 0.5, 0.3333, 0.1676], ["Ga", 0.6667, 0.6667, 0.1676], ["Ga", 0.8333, 1.0, 0.1676], ["Ga", 0.6667, 0.1667, 0.1676], ["Ga", 0.8333, 0.5, 0.1676], ["Ga", 0.0, 0.8333, 0.1676], ["Ga", 1.0, 0.3333, 0.1676], ["N", 0.0, 0.5, 0.1813], ["N", 0.1667, 0.8333, 0.1813], ["N", 0.0, 0.0, 0.1813], ["N", 0.1667, 0.3333, 0.1813], ["N", 0.3333, 0.6667, 0.1813], ["N", 0.3333, 0.1667, 0.1813], ["N", 0.5, 0.5, 0.1813], ["N", 0.6667, 0.8333, 0.1813], ["N", 0.5, 0.0, 0.1813], ["N", 0.6667, 0.3333, 0.1813], ["N", 0.8333, 0.6667, 0.1813], ["N", 0.8333, 0.1667, 0.1813], ["Ga", 0.0, 0.5, 0.2234], ["Ga", 0.1667, 0.8333, 0.2234], ["Ga", 0.0, 0.0, 0.2234], ["Ga", 0.1667, 0.3333, 0.2234], ["Ga", 0.3333, 0.6667, 0.2234], ["Ga", 0.3333, 0.1667, 0.2234], ["Ga", 0.5, 0.5, 0.2234], ["Ga", 0.6667, 0.8333, 0.2234], ["Ga", 0.5, 0.0, 0.2234], ["Ga", 0.6667, 0.3333, 0.2234], ["Ga", 0.8333, 0.6667, 0.2234], ["Ga", 0.8333, 0.1667, 0.2234], ["N", 0.1667, 0.6667, 0.2372], ["N", 0.3333, 1.0, 0.2372], ["N", 0.1667, 0.1667, 0.2372], ["N", 0.3333, 0.5, 0.2372], ["N", 0.5, 0.8333, 0.2372], ["N", 0.5, 0.3333, 0.2372], ["N", 0.6667, 0.6667, 0.2372], ["N", 0.8333, 1.0, 0.2372], ["N", 0.6667, 0.1667, 0.2372], ["N", 0.8333, 0.5, 0.2372], ["N", 0.0, 0.8333, 0.2372], ["N", 1.0, 0.3333, 0.2372], ["H", 0.3333, 1.0, 0.2591], ["H", 0.1667, 0.1667, 0.2591], ["H", 0.3333, 0.5, 0.2591], ["H", 0.5, 0.8333, 0.2591], ["H", 0.6667, 0.6667, 0.2591], ["H", 0.6667, 0.1667, 0.2591], ["H", 0.8333, 0.5, 0.2591], ["H", 0.0, 0.8333, 0.2591], ["H", 1.0, 0.3333, 0.2591], ["O", 0.6912, 0.8852, 0.7561], ["N", 0.8045, 0.2163, 0.7436], ["O", 0.6327, 0.3185, 0.7439], ["Ta", 0.9836, 0.8982, 0.8439], ["N", 0.9781, 0.7233, 0.8536], ["O", 0.8352, 0.3307, 0.9184], ["O", 0.9377, 0.6145, 0.6967], ["O", 0.6669, 0.5009, 0.8447], ["Ta", 0.506, 0.6512, 0.9322], ["O", 0.7406, 0.8492, 0.7002], ["Ta", 0.8298, 0.54, 0.8667], ["N", 0.2179, 0.1575, 0.9059], ["Ta", 0.3493, 0.8521, 0.9372], ["N", 0.0177, 0.5108, 0.9564], ["Ta", 0.1442, 0.9889, 0.6637], ["O", 0.2552, 0.6623, 0.8395], ["Ta", 0.632, 0.9989, 0.7719], ["O", 0.8361, 0.9062, 0.8601], ["N", 0.3537, 0.5001, 0.9096], ["Ta", 0.9802, 0.6629, 0.7342], ["N", 0.3782, 0.6766, 0.6419], ["N", 0.9821, 0.4963, 0.8691], ["O", 0.7974, 0.5464, 0.9055], ["O", 0.3629, 0.8206, 0.7008], ["N", 0.953, 0.4684, 0.6441], ["O", 0.4934, 0.9725, 0.9612], ["Ta", 0.2738, 0.6268, 0.7211], ["O", 0.6498, 0.4524, 0.6918], ["N", 0.8454, 0.6623, 0.9588], ["N", 0.5181, 0.0268, 0.7434], ["O", 0.6395, 0.2938, 0.8033], ["O", 0.0261, 0.1144, 0.7513], ["Ta", 0.4396, 0.7294, 0.8258], ["Ta", 0.5146, 0.3992, 0.7329], ["Ta", 0.3466, 0.5252, 0.6644], ["O", 0.9352, 0.419, 0.8027], ["O", 0.3927, 0.3616, 0.6993], ["O", 0.1653, 0.368, 0.961], ["Ta", 0.8706, 0.2879, 0.883], ["N", 0.3117, 0.1546, 0.647], ["O", 0.6467, 0.0272, 0.6909], ["O", 0.1772, 0.5005, 0.6862], ["O", 0.2582, 0.3709, 0.8461], ["O", 0.7305, 0.3226, 0.8618], ["Ta", 0.3201, 0.9312, 0.7286], ["Ta", 0.6028, 0.7332, 0.7269], ["O", 0.8359, 0.9817, 0.9175], ["Ta", 0.6932, 0.9049, 0.8898], ["O", 0.1272, 0.4417, 0.7381], ["Ta", 0.5209, 0.8547, 0.6654], ["O", 0.4581, 0.4574, 0.6439], ["N", 0.9676, 0.1936, 0.6957], ["Ta", 0.801, 0.4952, 0.6651], ["Ta", 0.3235, 0.3856, 0.8052], ["O", 0.4158, 0.6773, 0.7475], ["N", 0.9919, 0.9281, 0.8027], ["Ta", 0.9928, 0.2492, 0.7341], ["O", 0.8759, 0.1724, 0.6434], ["Ta", 0.1648, 0.4921, 0.935], ["Ta", 0.4796, 0.301, 0.6669], ["O", 0.0091, 0.8667, 0.9143], ["Ta", 0.871, 0.999, 0.6727], ["O", 0.1418, 0.8453, 0.6432], ["Ta", 0.7719, 0.3299, 0.7755], ["Ta", 0.552, 0.2997, 0.8408], ["N", 0.6325, 0.5908, 0.7385], ["N", 0.6757, 0.7158, 0.9085], ["O", 0.4737, 0.9611, 0.6423], ["O", 0.4214, 0.295, 0.8722], ["O", 0.5188, 0.8342, 0.9129], ["O", 0.9605, 0.2335, 0.8509], ["N", 0.2019, 0.8563, 0.9578], ["O", 0.0073, 0.9824, 0.961], ["O", 0.1629, 0.3661, 0.6425], ["Ta", 0.1722, 0.0144, 0.9377], ["O", 0.1251, 0.3036, 0.7936], ["O", 0.4069, 0.2816, 0.8155], ["O", 0.232, 0.9884, 0.7597], ["O", 0.3877, 0.364, 0.7631], ["O", 0.5008, 0.1809, 0.6962], ["O", 0.0839, 0.3492, 0.9011], ["O", 0.1545, 0.0538, 0.8531], ["O", 0.2963, 0.1493, 0.9633], ["O", 0.6844, 0.8106, 0.9608], ["O", 0.4695, 0.1122, 0.8539], ["O", 0.4997, 0.8812, 0.7991], ["O", 0.3335, 0.9999, 0.9132], ["O", 0.2438, 0.8851, 0.8654], ["Ta", 0.9944, 0.3424, 0.664], ["Ta", 0.8384, 0.4944, 0.9426], ["N", 0.6387, 0.34, 0.6431], ["O", 0.6901, 0.356, 0.9626], ["O", 0.8843, 0.5153, 0.7586], ["O", 0.2059, 0.6802, 0.9061], ["N", 0.9952, 0.0027, 0.6423], ["Ta", 0.2543, 0.3345, 0.887], ["Ta", 0.8365, 0.8143, 0.934], ["Ta", 0.6625, 0.1811, 0.7109], ["O", 0.817, 0.3258, 0.6887], ["O", 0.5607, 0.7927, 0.8556], ["O", 0.5036, 0.5308, 0.9608], ["N", 0.4392, 0.5794, 0.8073], ["N", 0.6849, 0.8777, 0.6465], ["N", 0.1779, 0.7272, 0.7382], ["Ta", 0.3102, 0.0791, 0.8775], ["O", 0.8208, 0.6412, 0.6425], ["N", 0.7817, 0.1481, 0.7956], ["O", 0.2388, 0.9823, 0.7002], ["O", 0.7296, 0.0899, 0.8815], ["Ta", 0.9593, 0.2697, 0.8128], ["Ta", 0.0545, 0.9696, 0.7655], ["Ta", 0.1467, 0.6893, 0.8679], ["N", 0.4565, 0.6562, 0.6946], ["N", 0.3344, 0.6677, 0.9547], ["O", 0.0033, 0.9669, 0.6934], ["O", 0.9407, 0.8017, 0.7456]]}, "definitions": "The barrier for holes is the channel's valence edge less the insulator's, and that for electrons is the insulator's conduction edge less the channel's. By our own rule, the glass's valence edge passes over one filled level for every 20 anions, which in oxides usually puts it 0.2 to 0.7 eV under the highest, and with nitrogen can put it further. Its conduction edge passes over up to as many empty levels that are spread over fewer than ten atoms.", "run_times": ["r²SCAN and HSE06 on the channel's crystal (4 atoms): 11 s on 16 vCPUs (Intel Xeon).", "melt, quench and vibrations of the glass with PET-MAD, 6 runs (98 atoms): 1,614 to 2,679 s each on 4 vCPUs (AMD EPYC).", "r²SCAN relaxation of the glass in the DFT code, 6 runs (98 atoms): 198 to 735 s each on 16 vCPUs (AMD EPYC, Intel Xeon).", "levels of the glass in the DFT code, once with HSE06 and twice with dielectric-dependent PBE0, 6 runs (98 atoms): 195 to 745 s each on 16 vCPUs (AMD EPYC, Intel Xeon).", "melt and quench of the insulator on the channel with PET-MAD, 10 runs (284 atoms): 784 to 1,603 s each on 16 vCPUs (AMD EPYC, Intel Xeon).", "r²SCAN relaxation of the stack in the DFT code, 10 runs (374 atoms): 345 to 766 s each on 16 vCPUs (AMD EPYC)."]}